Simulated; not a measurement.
{"formula": "Y2SiO5", "space_group": "P2_1/c", "property": "orbital make-up of the electronic states", "method": {"name": "r²SCAN, with Löwdin's projections of the states", "program": "our DFT code", "known_error": "In our tests on 61 crystals, our DFT code and VASP agreed within 0.05 eV on a centre and 1 point on a share nine times in ten, but another choice of orbitals often changes a share by 10 to 60% of itself, and typically moves a centre by 0.1 eV, or by 0.3 for an early metal's d and 0.7 for a metal's p."}, "notes": ["Our DFT code projects the states on free atoms' orbitals, made orthogonal by Löwdin's method, and our own script averages over energy, so counts and shares are approximate.", "A shell's centre is the mean energy of the middle 80% of its filled states, over all its element's atoms, and its marks are the means around their 10% and 90% points. Its count includes its share of the bonds, so a formally empty shell has one too.", "What a shell has below the lowest energy that is counted, as in the 2s bands of N, O and F, is left out, so its count can be short.", "Energies are from the valence-band top, and states are counted down to −12 eV. A shell may have gaps between its marks, so its centre is a mean and needn't be a level. Weight in a distant band can pull a mark far out, and the centre too.", "The shares of the highest filled and the lowest empty state are means over any states that are degenerate with them. Those within 0.3 eV can differ, since a flatter band nearby can outweigh that state.", "The rest of the states lies in shells that aren't named, such as most elements' outer s, or in no orbital, as between the atoms. Most metals' empty p shells aren't projected on, so their neighbours' counts and shares take in part of that weight.", "The d shell of Y is wide enough to take in part of the neighbours' states, so its weight in the filled states can be too high.", "The remaining notes are on the crystal's structure and ground state.", "The gap in r²SCAN is typically 20 to 30% too narrow, by our tests."], "caution": "The crystal's structure or ground state is in some doubt; see the notes after the results.", "values": {"filled_shells": {"Y 4d": {"electrons_per_atom": 1.1, "centre_eV": -2.56, "lower_mark_eV": -4.7, "upper_mark_eV": -1.0}, "Si 3p": {"electrons_per_atom": 0.9, "centre_eV": -3.89, "lower_mark_eV": -4.6, "upper_mark_eV": -1.9}, "O 2p": {"electrons_per_atom": 5.0, "centre_eV": -2.14, "lower_mark_eV": -4.6, "upper_mark_eV": -0.5}}, "shares_within_0.3_eV_of_the_valence_band_top_percent": {"O 2p": 95, "Y 4d": 2, "Si 3p": 1, "the rest": 2}, "shares_within_0.3_eV_of_the_conduction_band_bottom_percent": {"Y 4d": 84, "O 2p": 9, "Si 3p": 1, "the rest": 7}, "shares_of_the_highest_filled_state_percent": {"O 2p": 96, "Y 4d": 1, "the rest": 2}, "shares_of_the_lowest_empty_state_percent": {"Y 4d": 63, "O 2p": 7, "Si 3p": 1, "the rest": 29}}, "structure": {"cell": {"a": 9.051, "b": 6.872, "c": 6.689, "beta": 106.13}, "sites": [["Y", "4e", 0.0268, 0.1253, 0.2325], ["Y", "4e", 0.3763, 0.1394, 0.0621], ["Si", "4e", 0.2995, 0.5884, 0.0277], ["O", "4e", 0.1153, 0.6352, 0.9922], ["O", "4e", 0.1139, 0.119, 0.94], ["O", "4e", 0.292, 0.0713, 0.3404], ["O", "4e", 0.3747, 0.0487, 0.728], ["O", "4e", 0.3961, 0.7188, 0.5216]], "relaxed_in": "r²SCAN", "starting_structure": "a calculated one from the Open Quantum Materials Database"}, "ground_state": {"method": "r²SCAN", "program": "our DFT code", "energy_above_hull_meV_per_atom": 12, "magnetic_order": "none"}, "notes_on_the_results": {"notes": ["The remaining notes are on the crystal's structure and ground state.", "The crystal lies 12 meV per atom above another structure of this formula, a measured one (COD 1542007) in space group C2/c."]}, "run_times": {"this_property": ["Our DFT code, r²SCAN single point with density of states (32 atoms, 48 k-points, 504-point k-mesh for the density of states): 63 s on 16 vCPUs (AMD EPYC)."]}}